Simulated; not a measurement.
{"formula": "HfZr2TiN", "space_group": "P4/mmm", "property": "orbital make-up of the electronic states", "method": {"name": "r²SCAN, with Löwdin's projections of the states", "program": "our DFT code", "known_error": "In our tests on 61 crystals, our DFT code and VASP agreed within 0.05 eV on a centre and 1 point on a share nine times in ten, but another choice of orbitals often changes a share by 10 to 60% of itself, and typically moves a centre by 0.1 eV, or by 0.3 for an early metal's d and 0.7 for a metal's p."}, "notes": ["Our DFT code projects the states on free atoms' orbitals, made orthogonal by Löwdin's method, and our own script averages over energy, so counts and shares are approximate.", "A shell's centre is the mean energy of the middle 80% of its filled states, over all its element's atoms, and its marks are the means around their 10% and 90% points. Its count includes its share of the bonds, so a formally empty shell has one too.", "What a shell has below the lowest energy that is counted, as in the 2s bands of N, O and F, is left out, so its count can be short.", "Energies are from the Fermi level, and states are counted down to −12 eV. A shell may have gaps between its marks, so its centre is a mean and needn't be a level. Weight in a distant band can pull a mark far out, and the centre too.", "Densities of states are of both spins, and are converged to about 5%, except beside narrow peaks and in dips. Those at the Fermi level are averaged over about 0.1 eV, so beside a steep edge they take in its tail.", "The rest of the states lies in shells that aren't named, such as most elements' outer s, or in no orbital, as between the atoms. Most metals' empty p shells aren't projected on, so their neighbours' counts and shares take in part of that weight.", "These states are calculated without spin–orbit coupling, which would split Hf 5d."], "values": {"filled_shells": {"Hf 5d": {"electrons_per_atom": 3.0, "centre_eV": -1.17, "lower_mark_eV": -2.7, "upper_mark_eV": -0.2}, "Zr 4d": {"electrons_per_atom": 3.0, "centre_eV": -1.73, "lower_mark_eV": -4.6, "upper_mark_eV": -0.3}, "Ti 3d": {"electrons_per_atom": 2.6, "centre_eV": -1.71, "lower_mark_eV": -4.8, "upper_mark_eV": -0.3}, "N 2p": {"electrons_per_atom": 4.1, "centre_eV": -4.6, "lower_mark_eV": -5.7, "upper_mark_eV": -3.0}}, "states_at_the_fermi_level_per_eV_per_atom": 1.02, "mean_states_per_eV_per_atom_in_ranges_from_the_fermi_level": {"−1.5 to 0 eV": 1.0, "−0.3 to 0 eV": 0.93, "0 to 0.3 eV": 0.85, "0 to 1.5 eV": 0.71}, "shares_at_the_fermi_level_percent": {"Zr 4d": 36, "Hf 5d": 32, "Ti 3d": 17, "N 2p": 1, "the rest": 14}, "states_at_the_fermi_level_per_eV_per_atom_of_its_element": {"Hf 5d": 1.62, "Zr 4d": 0.92, "Ti 3d": 0.86, "N 2p": 0.045}}, "structure": {"cell": {"a": 4.607, "c": 4.126}, "sites": [["Hf", "1a", 0, 0, 0], ["Zr", "2e", 0, 0.5, 0.5], ["Ti", "1c", 0.5, 0.5, 0], ["N", "1d", 0.5, 0.5, 0.5]], "relaxed_in": "r²SCAN", "starting_structure": "a calculated one from the Alexandria database"}, "ground_state": {"method": "r²SCAN", "program": "our DFT code", "energy_above_hull_meV_per_atom": 93, "magnetic_order": "none"}, "notes_on_the_results": {"notes": ["Within 1.5 eV of the Fermi level the density of states, per eV and atom and averaged over about 0.1 eV, is highest (1.26) at −0.95 eV. It stays above half of that from −1.93 to +0.83 eV, which reaches beyond those 1.5 eV. Within 1.5 eV of the Fermi level it is lowest (0.44) at +1.20 eV."]}, "run_times": {"this_property": ["Our DFT code, r²SCAN single point with density of states (5 atoms, 576 k-points, 3,136-point k-mesh for the density of states): 34 s on 4 vCPUs (AMD EPYC)."]}}